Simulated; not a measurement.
{"formula": "K4B10O15(OH)4", "space_group": "C2/c", "property": "point defect", "of": {"defect": "C on O's site", "site": ["O", "4e", 0, 0.5392, 0.25]}, "method": {"name": "r²SCAN supercell at one k-point, searched from several starting structures in PBEsol, corrected for its size, and set against HSE06's band edges", "program": "VASP 6.6.1, with our DFT code for the band edges and the permittivity, and pydefect 0.10.1 for the correction", "known_error": "Twenty-four acceptors' levels were 0.26 eV from measured ones on average, and mostly too deep; formation energies were 0.5 eV off for Schottky and Frenkel pairs, nearly all in halides, and a like calculation of neutral oxygen vacancies was 0.8 eV off."}, "notes": ["The remaining notes are on the crystal's structure and ground state.", "The gap in r²SCAN is typically 20 to 30% too narrow, by our tests."], "caution": "Some of these results are doubtful; see the notes after them.", "values": {"stable_charges": null, "transition_levels": null, "formation_energy_with_fermi_level_at_valence_band_top_eV": null, "formation_energy_with_fermi_level_in_mid_gap_eV": null}, "structure": {"cell": {"a": 18.021, "b": 6.852, "c": 13.239, "beta": 95.19}, "sites": [["K", "8f", 0.0611, 0.1333, 0.4326], ["K", "8f", 0.2162, 0.3907, 0.347], ["H", "8f", 0.0625, 0.3428, 0.2239], ["H", "8f", 0.1684, 0.0912, 0.8451], ["B", "8f", 0.036, 0.34, 0.83], ["B", "8f", 0.0828, 0.1569, 0.6879], ["B", "8f", 0.109, 0.3909, 0.9977], ["B", "8f", 0.1303, 0.1645, 0.1453], ["B", "8f", 0.2259, 0.4038, 0.0993], ["O", "4e", 0, 0.5392, 0.25], ["O", "8f", 0.019, 0.2063, 0.6299], ["O", "8f", 0.0731, 0.4598, 0.9104], ["O", "8f", 0.0887, 0.2327, 0.0495], ["O", "8f", 0.0939, 0.2267, 0.233], ["O", "8f", 0.0957, 0.2191, 0.7866], ["O", "8f", 0.136, 0.0474, 0.6455], ["O", "8f", 0.1739, 0.4949, 0.0317], ["O", "8f", 0.2049, 0.0123, 0.8883], ["O", "8f", 0.2089, 0.2414, 0.1503]], "relaxed_in": "r²SCAN", "starting_structure": "a measured one from the Crystallography Open Database"}, "ground_state": {"method": "r²SCAN", "program": "our DFT code", "energy_above_hull_meV_per_atom": 0, "magnetic_order": "none"}, "notes_on_the_results": {"notes": ["Charges from +4 to −2 were calculated, in a supercell of 148 atoms whose images lie 9.6 Å apart. There, at one mean-value k-point, away from Γ, VASP relaxed 26 defect structures with PBEsol, and then, with r²SCAN, the best at each charge that the defect held. A relaxation stops, often at its first step in the second functional, once it is predicted to gain under 4 meV more in the first or 8 meV in the second, and that gain is counted. One that runs out of steps may have up to 50 meV left. The size correction (after Kumagai and Oba) uses a static permittivity of 4.8 to 5.6 by axis. Of three sites it is on the one that is lowest at a charge of −2, by 1.91 and 3.39 eV in PBEsol. Its other charges were started only there, and on another site its levels may differ. Of the ten sites that O has, only three were calculated.", "The band edges are HSE06's, by our DFT code, 7.0 eV apart. Aligned by the mean electrostatic potential, HSE06's valence-band top lies 0.85 eV below r²SCAN's, and its conduction-band bottom 0.30 eV above r²SCAN's, whose gap is 5.85 eV with the supercell's settings. Unless it is said below, a deep level stays put while those edges move, so its depth changes by that edge's shift.", "The defect's levels aren't settled, since at a charge of 0 a run didn't finish or didn't settle.", "The study goes on without counting those runs of the defect, so none of the numbers below is settled. As the Fermi level rises through the gap, the defect's charge goes from +4 to +3, then +2, then +1, then −1, then −2. (+4/+3) lies 0.94 eV above the valence-band top and 6.08 eV below the conduction-band bottom. (+3/+2) lies 1.25 eV above the valence-band top and 5.76 eV below the conduction-band bottom. (+2/+1) lies 2.47 eV above the valence-band top and 4.54 eV below the conduction-band bottom. (+1/−1) lies 3.43 eV above the valence-band top and 3.58 eV below the conduction-band bottom. It takes more than one electron at once (negative U), and there the charge 0 lies 0.14 eV higher. (−1/−2) lies 4.11 eV above the valence-band top and 2.90 eV below the conduction-band bottom.", "At a charge of −2, it has 2 H at 1.09 Å and 2 B at 1.57 Å, where O had 2 B at 1.45 Å, and one O atom has moved 0.9 Å away from the defect's site. At a charge of −1, with one unpaired electron and 67% of the atoms' spin on one C, it has 1 H at 1.09 Å and 2 B at 1.56 Å, where O had 2 B at 1.45 Å, and one O atom has moved 0.9 Å away from the defect's site. At a charge of +1, with one unpaired electron and 58% of the atoms' spin on one C, it has 1 O at 1.42 Å and 2 B at 1.53 to 1.61 Å, where O had 2 B at 1.45 Å, and lies 0.6 Å off the site, and 2 O atoms have moved 0.9 to 1.1 Å off their sites. At a charge of +2, it has 2 O at 1.42 to 1.58 Å and 2 B at 1.63 Å, where O had 2 B at 1.45 Å, and lies 0.6 Å off the site, and 2 O atoms have moved 1.0 to 1.2 Å off their sites. At a charge of +3, with one unpaired electron and 36% of the atoms' spin on one C, it has 2 O at 1.38 Å, where O had 2 B at 1.45 Å (of which 2 B are now 1.77 to 1.81 Å away), and lies 0.7 Å off the site, and one O atom has moved 1.6 Å off its site.", "Formation energy, not settled: 6.55 eV with the Fermi level in mid-gap (−1.48 eV at the valence-band top and 0.14 eV at the conduction-band bottom), under the conditions of growth that favour the defect most, with chemical potentials, counted from the elements at 0 K, of −0.53 eV for C and −2.01 eV for O, in equilibrium with H₂ gas at 1000 K and 1 bar, solid K₂B₄O₇ from the Materials Project, solid K₅B₁₉O₃₁ from the Materials Project and solid KHCO₃ from the Materials Project. Where the energy is below zero, the defect would form until it had moved the Fermi level.", "At a charge of 0 the defect can capture a hole from the valence-band top, which frees 3.58 eV. Its luminescence isn't settled, since its levels aren't, so these numbers are only for information. The atoms then move, by 2.5 amu^½ Å in mass-weighted distance, and give 1.30 eV to phonons, so the emission peaks at 2.28 eV. Of that relaxation, 0.37 eV is the correction for the cell's size, mostly for the ions' polarisation beyond it. The motion and its forces are only those within the cell. By the forces that set off that motion, the phonons' mean energy is 159 meV, and so the Huang–Rhys factor is 8.2. That makes the band 1.07 eV wide at half its height in the cold, and 1.07 eV at 300 K. The two states' parabolas cross 0.99 eV up, which is the classical barrier to capture without light. Any error in HSE06's gap passes into these energies. This capture is at the level (+1/0), 3.58 eV above the valence-band top and 3.43 eV below the conduction-band bottom. That isn't among the levels above, since the state at a charge of 0 misses being stable by 0.14 eV where it comes nearest. In that state, it has 2 B at 1.47 to 1.57 Å and 1 O at 1.54 Å, where O had 2 B at 1.45 Å, and lies 0.5 Å off the site, and 2 O atoms have moved 1.0 to 1.3 Å off their sites.", "At a charge of 0 at least one starting structure didn't settle, or rearranged the whole cell, and is left out.", "No charge more positive than +4 was calculated, though it may reach one, so a level may be missing, and the formation energy too high. Only the nearest neighbours are listed, so longer bonds may be left out."]}, "run_times": {"this_property": ["Our DFT code, r²SCAN single point (74 atoms, 15 k-points): 25 s on 16 vCPUs (Intel Xeon).", "Our DFT code, HSE06 single point with band energies (74 atoms, 9 k-points, bands at 1 k-point): 3.9 min on 32 vCPUs (Intel Xeon).", "Our DFT code, r²SCAN single point with band energies (74 atoms, 30 k-points, bands at 4 k-points): 21 s on 16 vCPUs (Intel Xeon).", "Our DFT code, r²SCAN DFPT Γ-point phonons, permittivity and Born charges with their ground state (74 atoms, 15 k-points, further k-points of its own for the field's response): 6.8 min on 16 vCPUs (Intel Xeon).", "pydefect, finite-size charge corrections, 34 runs: 2 to 4 s each on 4 vCPUs, summing to 90 s.", "Its runs, timed or not, include those on the perfect crystal, and any on an element, but not those behind its hull of competing phases."]}}